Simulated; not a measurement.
{"step": "cyclo[CCH2CH2CHCHCH2CH2CH]* → cyclo[CCCH2CH2CHCHCH2CH2]* + H*", "face": "Ru(0001)", "about": "Part of a network of reactions for the thermal atomic layer deposition of Ru on itself. The slab was cut from the crystal at rev-vdW-DF2's lattice (a = 2.711, c = 4.276 Å), and is 6.4 Å thick, with its lowest 50% of atoms held. In rev-vdW-DF2's tests of this slab with Cl, CO and an adatom, a finer k-mesh than the energies' moved an energy of adsorption by up to 0.01 eV (0.5%), a wider cell (where the site was the same) by 0.01 eV (0.6%), and more held layers by 0.07 eV (3.3%), where the percentages are of those energies' mean size.", "method": "Plane-wave PAW DFT in our DFT code. rev-vdW-DF2 made the structures and vibrations, from starts that learned potentials proposed, and r²SCAN+rVV10, optB88-vdW and RPBE are single points on those structures. optB88-vdW is close kin to rev-vdW-DF2, so their agreement shows little, and RPBE has no dispersion, so it binds large fragments too weakly. A star marks what is adsorbed. Each fragment is alone in its cell on a clean face, where a film that grows is crowded and rough. Energies are electronic, with no zero-point energy unless they say so. The slab is Ru64, with its lowest 32 atoms held, in a cell of 1.02 nm² by 22.5 Å, with a dipole correction. Its k-mesh is 2×2 shifted for structures and 3×3 shifted for energies, which are extrapolated from a Gaussian smearing of 0.2 eV. Each energy had a search for lower electronic states. rev-vdW-DF2's also tested for a magnet, and the other methods have spin only where it found one. Wavenumbers are with the slab held still, so by the reduced mass the stretch of a bond to one of its atoms is too low, by up to about half where that atom is much the lighter. Reactants and products are each at their lowest found, and apart, from runs that aren't among those timed here. Atoms count as bonded within 1.22 times the sum of their covalent radii plus 0.1 Å, and hollows of different stacking aren't told apart.", "search": "The learned potential PET-MAD began 18 scans and 40 guesses with the bonds half made, and refined the lowest, which it also tried at 24 other places. Another learned potential climbed from 32 copies of the lowest tops. DFT tried 1 of the lowest paths, and a lower one may exist. Moves between sites and conformers are taken to be faster than the step. One calculator jumped between all these structures, which is the likely cause of any warning on its trajectory's energy.", "known_errors": ["Against 15 barriers of small molecules on Ru, Rh, Ir and NiAl, derived from measurements (three are those of functionals that match molecular beams, one of them RPBE), the mean absolute error was 0.41 eV (46% of the mean size) in rev-vdW-DF2, 0.50 (55%) in r²SCAN+rVV10, 0.35 (39%) in optB88-vdW and 0.16 (18%) in RPBE. On average rev-vdW-DF2 put the 7 from the gas 0.56 eV (77%) too low, the 5 splittings on the surface 0.29 eV (31%) too low and the 3 recombinations 0.28 eV (22%) too high. In rev-vdW-DF2, 29 differences between them of over 0.2 eV (0.87 on average) were 58% off, and 86% had the right sign. So rev-vdW-DF2 missed our pass mark (0.2 eV and 25%, with differences under 50% off and 85% right in sign). RPBE met it. Trends between faces are barely tested. No measured case had a halogen, a precursor or a large ligand, or was on Mo or a silicide.", "A random 162 steps were searched again on PET-MAD alone, about three times as hard and from another seed. In rev-vdW-DF2 its top was over 0.1 eV lower (about 14% of a typical barrier) in 24, and that much higher in 11. Only 10 of the lower ones were converged saddles that lead to the products, and those were at most 0.5 eV lower.", "As a test of the program alone, VASP made r²SCAN+rVV10 single points on the same structures for 1099 steps of smaller fragments without spin. Its barriers differed from our DFT code's by a mean 0.004 eV (0.6% of their mean size), and by at most 0.03."], "outcome": "The top is a saddle that was converged on DFT's forces, with a negative curvature along its mode. DFT relaxations from its two sides gave the structures before and after it. Those could stop at 0.05 eV/Å, so either may be a shelf and no true minimum.", "top_above_the_reactants_eV": {"rev-vdW-DF2": 0.07, "r²SCAN+rVV10": 0.08, "optB88-vdW": 0.08, "RPBE": 0.06, "range": "0.02 eV, of values near zero (0.01 eV without RPBE)"}, "reaction_energy_eV": {"rev-vdW-DF2": -0.56, "r²SCAN+rVV10": -0.59, "optB88-vdW": -0.55, "RPBE": -0.55, "range": "0.04 eV, 7% of their mean size (0.04 eV without RPBE)", "signs": "agree"}, "rates": {"about": "By transition-state theory, at kT/h over the highest in free energy of the top and the two sides, with no tunnelling, diffusion or count of equivalent paths. Where two fragments meet, a constant is per site, and is to be multiplied by both coverages. The adsorbate's atoms vibrate harmonically on a rigid slab, with imaginary modes and those under 50 cm⁻¹ raised to that, which understates the entropy of what is loosely bound.", "°C": [200, 300, 400], "forward": {"rev-vdW-DF2_zero_point_change_to_the_top_eV": -0.09, "rev-vdW-DF2_prefactor_over_the_top_at_300_°C_per_s": "9.8e+12", "log10_rate_constant_per_s": {"rev-vdW-DF2": [13.0, 13.1, 13.1], "r²SCAN+rVV10": [13.0, 13.1, 13.1], "optB88-vdW": [13.0, 13.1, 13.1], "RPBE": [13.0, 13.1, 13.1], "range": [0.0, 0.0, 0.0], "range_without_RPBE": [0.0, 0.0, 0.0]}}, "backward": {"rev-vdW-DF2_zero_point_change_to_the_top_eV": -0.01, "rev-vdW-DF2_prefactor_over_the_top_at_300_°C_per_s": "7.8e+12", "log10_rate_constant_per_s": {"rev-vdW-DF2": [6.2, 7.4, 8.3], "r²SCAN+rVV10": [5.8, 7.1, 8.0], "optB88-vdW": [6.2, 7.4, 8.3], "RPBE": [6.2, 7.4, 8.3], "range": [0.4, 0.3, 0.3], "range_without_RPBE": [0.4, 0.3, 0.3]}}}, "in_rev-vdW-DF2": {"apart": {"cyclo[CCH2CH2CHCHCH2CH2CH]*": "C to 2 Ru (×4); H to 1 Ru (×3)", "cyclo[CCCH2CH2CHCHCH2CH2]*": "C to 2 Ru (×4); H to 1 Ru (×2)", "H*": "H to 3 Ru"}, "along_the_path": {"before": {"eV_against_the_top_on_the_structures_mesh": -0.09, "parting_C2–H3_Å": 1.2, "bonded": "C to 2 Ru (×4); H to 1 Ru (×3)"}, "top": {"eV_against_the_top_on_the_structures_mesh": 0.0, "parting_C2–H3_Å": 1.49, "bonded": "C to 2 Ru (×4); H to 1 Ru (×3)"}, "after": {"eV_against_the_top_on_the_structures_mesh": -0.57, "parting_C2–H3_Å": 2.67, "bonded": "C to 2 Ru (×4); H to 3 Ru; H to 1 Ru (×2)"}}, "at_the_top": {"bonds_to_the_slab_Å": {"C1–Ru(s)": [2.02, 2.22], "C2–Ru(s)": [2.1, 2.24], "H3–Ru(s)": [1.68], "C10–Ru(s)": [2.18, 2.33], "H11–Ru(s)": [1.89], "C12–Ru(s)": [2.19, 2.44], "H13–Ru(s)": [1.97]}, "own_bonds_Å": {"C1–C2": 1.42, "C2–C4": 1.52, "C4–C7": 1.54, "C7–C10": 1.52, "C10–H11": 1.17, "C10–C12": 1.45, "C12–H13": 1.15, "C12–C14": 1.53, "C1–C17": 1.52, "C14–C17": 1.54}, "bader_charge_e": -0.7, "bader_charges_e": {"C1": -0.27, "C2": -0.24, "C4": 0.05, "C7": 0.04, "C10": -0.19, "C12": -0.17, "C14": 0.05, "C17": 0.04}, "work_function_eV": {"clean": 5.3, "with_it": 4.03}, "d_band_centre_of_the_bonded_atoms_when_clean_eV": -1.46, "largest_move_of_a_slab_atom_Å": 0.38, "wavenumbers_cm-1": "750i 101 123 146 161 194 241 257 307 328 376 431 464 538 551 612 661 682 768 801 820 847 865 942 970 989 1001 1028 1065 1129 1140 1159 1180 1195 1212 1260 1266 1292 1298 1316 1334 1380 1411 1415 1424 1443 1784 2225 2409 2830 2890 2895 2915 2929 2935 2975 2982", "structure_Å": "C1 0.00 0.00 1.77; C2 0.73 -1.21 1.86; H3 2.20 -1.03 1.67; C4 0.65 -2.12 3.08; H5 0.45 -1.50 3.98; H6 1.62 -2.61 3.25; C7 -0.43 -3.19 2.91; H8 0.03 -4.10 2.47; H9 -0.83 -3.51 3.89; C10 -1.57 -2.77 1.99; H11 -2.30 -3.68 1.90; C12 -2.30 -1.52 2.08; H13 -3.43 -1.69 1.97; C14 -2.05 -0.50 3.19; H15 -1.82 -1.05 4.12; H16 -2.98 0.05 3.38; C17 -0.92 0.51 2.86; H18 -0.33 0.76 3.76; H19 -1.38 1.46 2.52; Ru(s) -0.92 -1.46 0.38; Ru(s) 0.46 0.94 0.03; Ru(s) 1.83 -1.47 0.09; Ru(s) -2.24 -3.83 0.02; Ru(s) -3.61 -1.41 0.03"}}, "run_times": ["a search for a fragment's poses with the learned potential PET-MAD (83 atoms): 440 s on 16 vCPUs (AMD EPYC).", "a search for a step's saddles with the learned potential PET-MAD (83 atoms): 816 s on 16 vCPUs (Intel Xeon).", "rev-vdW-DF2 search for a saddle and its ends in our DFT code, with the learned potential PET-MAD choosing the steps (83 atoms): 276 s on 16 vCPUs (AMD EPYC).", "rev-vdW-DF2 relaxation of a slab in our DFT code (64 atoms): 29 s on 16 vCPUs (AMD EPYC).", "rev-vdW-DF2 single point on a slab in our DFT code, with a search for lower electronic states, 3 runs (64 to 83 atoms): 16 to 310 s each on 16 vCPUs (AMD EPYC).", "r²SCAN+rVV10 single point on a slab in our DFT code, with a search for lower electronic states, 2 runs (64 to 83 atoms): 130 to 135 s each on 16 vCPUs (AMD EPYC).", "optB88-vdW single point on a slab in our DFT code, with a search for lower electronic states, 2 runs (64 to 83 atoms): 32 to 205 s each on 16 vCPUs (AMD EPYC, Intel Xeon).", "RPBE single point on a slab in our DFT code, with a search for lower electronic states, 2 runs (64 to 83 atoms): 24 to 171 s each on 16 vCPUs (AMD EPYC, Intel Xeon).", "searches for saddles and their ends with a learned potential, and not DFT (83 atoms): 16 s on one shared H100.", "rev-vdW-DF2 force constants of an adsorbate by finite differences in our DFT code, 4 runs (83 atoms): 274 to 640 s each on 16 vCPUs (AMD EPYC, Intel Xeon)."]}